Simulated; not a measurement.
{"formula": "Y2NCl3", "space_group": "C2/m", "property": "lattice thermal conductivity", "of": {"temperature_K": 300}, "method": {"name": "the phonons' Boltzmann equation with three-phonon, four-phonon and isotope scattering, and wave-like tunnelling between branches, on forces from r²SCAN", "program": "The DFT code, phono3py 4.13 and FourPhonon 1.3, with our own scripts for the force constants", "known_error": "In our test of r²SCAN near 300 K on 44 crystals that are bonded in three dimensions, it lay typically 13% above single crystals' measured values and 50% above polycrystals', and one in ten was off by a factor of 2."}, "notes": ["The conductivity is a mean over directions, for the perfect lattice as it is at 0 K, whether or not that survives to this temperature.", "The force constants were fitted to the forces in 118 randomly displaced supercells, with Born charges found by perturbation theory with r²SCAN.", "The strongest bonds set the cubic forces' share, which says little of a loosely held atom.", "The carriers' medians are weighted by the heat that each mode carries, and that of the free path needn't be the product of the other two. These medians follow whichever modes still carry the heat, so more scattering can raise them.", "The carriers' speed along a direction is only its part that way, and the figures that name no direction are of the mean.", "Branches are counted from the lowest at each wavevector.", "The phonons' mesh has 510 wavevectors, and a listed mode's share of the heat is that of all its equivalent wavevectors together. The modes nearest Γ also stand for the longer waves that the mesh misses, so their shares, and those of the lowest frequencies, depend on the mesh.", "Tunnelling between branches is in the conductivity, and is left out of the shares of the heat and of the medians.", "An element's sites are numbered in the order in which the structure lists them.", "Wavevectors q are in the reciprocal axes of the conventional cell.", "The remaining notes are on the crystal's structure and ground state.", "The gap of a halide in r²SCAN is typically 25 to 35% too narrow, by our tests."], "caution": "The crystal's structure or ground state is in some doubt; see the notes after the results.", "values": {"conductivity_W_per_m_K": 4.0, "conductivity_by_axis_W_per_m_K": {"a": 1.2, "b": 7.3, "c": 2.2}, "principal_conductivities_W_per_m_K": [0.95, 3.8, 7.3], "isotopically_pure_conductivity_W_per_m_K": 4.1, "conductivity_in_100_nm_grains_W_per_m_K": 3.0, "conductivity_by_axis_within_one_100_nm_grain_W_per_m_K": {"a": 0.88, "b": 5.6, "c": 1.5}, "frequency_below_which_heat_is_carried_in_100_nm_grains_cm-1": {"50%": 68, "90%": 184}, "percent_of_heat_by_the_lowest_three_branches_in_100_nm_grains": 59, "lattice_thermal_diffusivity_mm2_per_s": 2.5, "isochoric_heat_capacity_MJ_per_m3_K": 1.6, "heat_carriers": {"median_free_path_nm": 23, "median_speed_km_per_s": 2.4, "median_lifetime_ps": 8.9, "percent_of_heat_capacity_that_carries_half_the_heat": 2.0}, "heat_carriers_along_the_best_direction": {"median_speed_km_per_s": 2.2, "median_lifetime_ps": 7.5, "percent_of_heat_capacity_that_carries_half_the_heat": 2.2}, "heat_carriers_along_the_worst_direction": {"median_speed_km_per_s": 1.2, "median_lifetime_ps": 15, "percent_of_heat_capacity_that_carries_half_the_heat": 0.38}, "frequency_below_which_heat_is_carried_cm-1": {"50%": 53, "90%": 155}, "percent_of_heat_by_frequency_cm-1": {"0 to 50": 48, "50 to 75": 17, "75 to 100": 12, "100 to 125": 7, "125 to 150": 5, "150 to 175": 3, "175 to 200": 1, "200 to 225": 1, "225 to 250": 1, "over 250": 5}, "percent_of_heat_by_branch": {"1": 18, "2": 27, "3": 24, "4": 7, "5": 3, "6": 3, "7 to 36": 18}, "modes_that_carry_the_most_heat": [{"branch": 2, "at": "q = (0, 1/17, 1/5)", "equivalent_wavevectors": 4, "frequency_cm-1": 28, "speed_km_per_s": 3.7, "lifetime_ps": 42, "percent_of_heat": 2.9}, {"branch": 3, "at": "q = (0, 0, 1/5)", "equivalent_wavevectors": 2, "frequency_cm-1": 38, "speed_km_per_s": 5.1, "lifetime_ps": 28, "percent_of_heat": 2.4}, {"branch": 3, "at": "q = (0, 1/17, 0)", "equivalent_wavevectors": 2, "frequency_cm-1": 27, "speed_km_per_s": 5.2, "lifetime_ps": 42, "percent_of_heat": 2.3}, {"branch": 3, "at": "q = (1/3, 1/17, −1/5)", "equivalent_wavevectors": 4, "frequency_cm-1": 34, "speed_km_per_s": 4.3, "lifetime_ps": 20, "percent_of_heat": 2.0}, {"branch": 3, "at": "q = (1/3, 0, 0)", "equivalent_wavevectors": 2, "frequency_cm-1": 35, "speed_km_per_s": 4.9, "lifetime_ps": 24, "percent_of_heat": 1.9}, {"branch": 3, "at": "q = (0, 1/17, 1/5)", "equivalent_wavevectors": 4, "frequency_cm-1": 41, "speed_km_per_s": 4.5, "lifetime_ps": 17, "percent_of_heat": 1.8}, {"branch": 2, "at": "q = (1/3, 1/17, 0)", "equivalent_wavevectors": 4, "frequency_cm-1": 29, "speed_km_per_s": 3.1, "lifetime_ps": 33, "percent_of_heat": 1.6}, {"branch": 3, "at": "q = (1/3, 1/17, 0)", "equivalent_wavevectors": 4, "frequency_cm-1": 41, "speed_km_per_s": 4.2, "lifetime_ps": 15, "percent_of_heat": 1.4}], "heat_capacity_weighted_anharmonic_linewidth_percent_of_frequency": 1.7, "cubic_forces_at_classical_thermal_displacements_percent_of_harmonic": 16, "four_phonon_percent_of_heat_carrying_phonons_scattering": 6, "tunnelling_percent_of_conductivity": 4}, "structure": {"cell": {"a": 15.833, "b": 3.828, "c": 10.555, "beta": 120.33}, "sites": [["Y", "4i", 0.0872, 0, 0.454], ["Y", "4i", 0.3634, 0, 0.2075], ["N", "4i", 0.0761, 0, 0.6567], ["Cl", "4i", 0.1637, 0, 0.0131], ["Cl", "4i", 0.2743, 0, 0.3852], ["Cl", "4i", 0.4497, 0, 0.7532]], "relaxed_in": "r²SCAN", "starting_structure": "a measured one from the Crystallography Open Database"}, "ground_state": {"method": "r²SCAN", "program": "dft", "energy_above_hull_meV_per_atom": 0, "magnetic_order": "none"}, "notes_on_the_results": {"notes": ["The direction of the lowest principal value lies 18° from a.", "The conductivity would be 7% higher without four-phonon scattering, and 3% lower in the relaxation-time approximation.", "Our own correction for the longest sound waves, which phono3py's mesh samples poorly, gives 10% of the conductivity.", "The grains' walls are taken to scatter every phonon. The conductivity in grains includes 0.18 W/(m K) of tunnelling, which was calculated again with the walls' scattering added to the modes' widths. The values by axis within one grain include tunnelling.", "Tunnelling isn't calculated again for the mean values without four-phonon scattering and with one isotope of each element, but is held at 0.18 W/(m K).", "By the fitted force constants, the lowest optical mode at Γ is 80 cm⁻¹, with 74% of its kinetic energy on Y (54% on Y2 and 19% on Y1) and 24% on Cl (16% on Cl3); and the lowest mode of the waves that double the cell, at q = (0, 0, 1/2), is 28 cm⁻¹, moving the atoms mostly along b, with 63% of its kinetic energy on Y (36% on Y1 and 27% on Y2) and 32% on Cl (16% on Cl2 and 14% on Cl3). Under 40 cm⁻¹ the fit can be off by tens of cm⁻¹, and can hide a weak instability. A mode can be low because its atoms are heavy, so these shares needn't show which atom is held most loosely.", "A separate calculation of its harmonic spectrum, by frozen waves, found no imaginary mode at its own wavevectors.", "The remaining notes are on the crystal's structure and ground state.", "Its volume ends 5% larger than in the measured structure from which it began, which is beyond the usual error."]}, "run_times": {"this_property": ["Drawing of randomly displaced supercells: 2 s on 4 vCPUs (AMD EPYC).", "r²SCAN single point, 62 runs: from 6 s (60 atoms, 4 k-points) to 17 s (60 atoms, 8 k-points) on 16 vCPUs (AMD EPYC), summing to 10 min.", "r²SCAN single point, 60 runs: from 15 s (60 atoms, 2 k-points) to 44 s (36 atoms, 8 k-points) on 4 vCPUs, summing to 21 min.", "r²SCAN DFPT permittivity and Born charges with their ground state (12 atoms, 60 k-points, further k-points of its own for the field's response): 10 s on 16 vCPUs (AMD EPYC).", "phono3py and FourPhonon, phonon Boltzmann transport with three-phonon scattering and randomly sampled four-phonon processes, after a fit of force constants to given forces (12 atoms, 510 three-phonon q-points): 4.0 min on 16 vCPUs (AMD EPYC).", "Together these used 5.2 vCPU-hours."]}}